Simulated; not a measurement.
{"formula": "SnH6C2OSF2", "space_group": "P-1", "property": "Mössbauer parameters", "of": {"nucleus": "119Sn"}, "method": {"name": "r²SCAN+rVV10", "program": "dft", "known_error": "In our tests its isomer shifts missed 27 measured ones by 0.12 mm/s on average, and its splittings were typically a quarter off, and too large for tin(II)."}, "notes": ["The parameters are for atoms at rest. Velocities are for the γ ray of 23.87 keV. The splitting has the sign of eQVzz, for the excited level's tabulated quadrupole moment Q of −132 mb (Stone, IAEA, INDC(NDS)-0833, 2021).", "The isomer shift is against CaSnO₃ or SnO₂, from the density at the nucleus by a straight line that is fitted to the measured shifts of 27 sites. How well it ranks similar crystals hasn't been tested.", "Spin–orbit coupling is left out, which can move the gradients at and beside Sn. In our tests it moved some heavy elements' by next to nothing, and Bi's in Bi₂Se₃ by over half.", "The remaining notes are on the crystal's structure and ground state.", "In a crystal of molecules, the gap in r²SCAN+rVV10 was typically 35 to 45% narrower than by G₀W₀ in our tests."], "values": {"sites": {"Sn": {"isomer_shift_mm_per_s": 3.2, "quadrupole_splitting_mm_per_s": 2.22, "Vzz_1e21_V_per_m2": -26.7, "asymmetry": 0.07, "Vzz_axis": "at 27° to its shortest bond (to F)"}}}, "structure": {"cell": {"a": 5.536, "b": 7.683, "c": 7.774, "alpha": 72.17, "beta": 72.99, "gamma": 74.97}, "sites": [["Sn", "2i", 0.1839, 0.4551, 0.1678], ["H", "2i", 0.1396, 0.7804, 0.4736], ["H", "2i", 0.1827, 0.1603, 0.8711], ["H", "2i", 0.2151, 0.9178, 0.8887], ["H", "2i", 0.2178, 0.0814, 0.6664], ["H", "2i", 0.44, 0.6581, 0.3651], ["H", "2i", 0.4288, 0.7789, 0.5347], ["C", "2i", 0.2675, 0.0489, 0.8], ["C", "2i", 0.3458, 0.7771, 0.4243], ["O", "2i", 0.2834, 0.142, 0.3364], ["S", "2i", 0.3914, 0.9815, 0.2398], ["F", "2i", 0.0672, 0.6579, 0.9136], ["F", "2i", 0.4604, 0.3488, 0.9678]], "relaxed_in": "r²SCAN+rVV10", "starting_structure": "a measured one from the Crystallography Open Database"}, "ground_state": {"method": "r²SCAN+rVV10", "program": "dft", "energy_above_hull_meV_per_atom": 150, "magnetic_order": "none"}, "notes_on_the_results": {"notes": ["By Löwdin's projections, Sn's valence shell holds 1.74 s and 1.22 p electrons, of which the p orbital along the axis of Vzz holds 0.59 electrons, and the two across it 0.32 each on average. These counts move charge from anions to cations, so they compare only between sites with like neighbours, and to about 0.03 electron. In our tests such counts followed large changes of a gradient, but not always those of about 10%. In a few test crystals an s electron was worth about +3.6 mm/s of shift, and a p electron −0.4."]}, "run_times": {"this_property": ["r²SCAN+rVV10 single point with electric field gradients (26 atoms, 140 k-points): 16 s on 16 vCPUs (Intel Xeon).", "r²SCAN+rVV10 single point (26 atoms, 140 k-points): 35 s on 16 vCPUs (Intel Xeon).", "Together these used 14 vCPU-minutes."]}}